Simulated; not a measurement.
{"material": "amorphous Al₂O₃ on InSb", "family": "amorphous insulators on silicon, germanium and other cubic channels", "design": {"channel": "InSb", "host": "Al", "guest": null, "share": 0.2, "nitrogen": 0}, "what": "one periodic stack of amorphous Al₂O₃ and InSb(001), with two interfaces", "formula": "Al86In48O141Sb40", "method": "A stack is periodic, with two abrupt interfaces on InSb(001), and has no native oxide, interlayer, hydrogen or fixed charge. Both of the channel's faces end in In. The insulator has just enough extra anions to take the electrons of the faces' cut bonds. The insulator was melted and quenched between the faces by the learned potential PET-MAD, with every mass set to 25 u, under restraints that keep the channel whole, its back bonds free of anions, the anions apart and the film unpolarised. Then r²SCAN relaxed it for up to about eight steps at one k-point, with the channel's inner planes held, and lined up the two sides by the potentials at their atoms. The insulator's edges are medians over 6 cells of the glass alone, which PET-MAD quenched and r²SCAN relaxed. They are from PBE0 with 1/ε∞ of exact exchange, in one snapshot of PET-MAD's zero-point and 300 K vibrations. The channel's edges are HSE06's at r²SCAN's lattice, with the valence edge raised as spin–orbit coupling raises r²SCAN's. The code is our DFT code, but for the channel's lattice and spin–orbit shift and the glass's ε∞, which are VASP's.", "check_against_measurements": {"summary": "This method failed its check, against internal photoemission from one group on 12 channels and photoemission from seven groups on silicon. Between channels, a change in the insulator's conduction edge over the channel's valence edge was 0.68 eV off (root mean square), where 0.5 was allowed and predicting no change gives 0.70. A change of insulator was 0.69 eV off for electrons, against 0.64, and 0.87 for holes, against 0.92. Without silica, both were about twice as far off as predicting no change. Against internal photoemission, the conduction edges of insulators other than silica lay 0.5 eV too low on silicon, on average, and 0.5 eV too high on germanium. Barriers for holes were 0.7 eV too high on average, and Al₂O₃'s and HfO₂'s on silicon 0.9 to 2.3 eV too high. Nine of the alloy channels weren't compared, SiGe among them. The channel's gap, which the barrier for electrons subtracts, is unchecked, as are the density, the permittivity and the bonds.", "properties": {}}, "caveats": ["The potential feels no long-range field, and it sets where the ions near the interface end up, and so the interface's dipole. Melting eight pairs again in r²SCAN moved their mean barriers by up to 0.7 eV, and the standard errors leave that out.", "A stack has a gap if r²SCAN gives it over 0.3 eV at its one k-point. The others are averaged in, and the mean is unsound if they are the majority.", "By our own rule, a cell is partly crystallised if its cations' strongest Bragg peak is over half a perfect crystal's. Glassy ones have 0.15 to 0.4 of it, and some lie between.", "The hybrid's gaps of these glasses can miss those of real films by about 2 eV either way. Silica's is 9.9 eV against a measured 8.9 (Afanas'ev and Stesmans, 2000)."], "caution": "Some of these results are doubtful; see the notes after them.", "against_photoemission": "In this design's mean, the insulator's conduction edge over the channel's valence edge is 0.39 eV above one group's measured value, and the barrier for holes is 0.81 eV above what follows from that group's gap of the insulator.", "this_stack": {"electron_barrier_ev": 3.844, "hole_barrier_ev": 3.389, "r2scan_gap_at_one_k_point_ev": 1.034}, "mean_of_all_stacks": {"electron_barrier_ev": 3.418, "hole_barrier_ev": 3.815, "percent_with_a_gap": 100.0}, "partly_crystallised": false, "strongest_bragg_peak_of_the_cations": 0.242, "mean_atom_of_the_channel_faces": {"bonds_to_insulator_anions": 2.312, "bonds_to_insulator_cations": 0.625, "bonds_along_the_face": 0.0, "share_with_under_four_bonds": 0.0}, "largest_force_left_ev_angstrom": 0.062, "quench_ps": 13.8, "structure_from_learned_potential": {"lattice_angstrom": [[13.113, 0.0, 0.0], [0.0, 13.113, 0.0], [0.0, 0.0, 34.079]], "sites_fractional": [["In", 0.9762, 0.0047, 0.4614], ["In", 0.2897, 0.3005, 0.4755], ["In", 0.0044, 0.5124, 0.4661], ["In", 0.1827, 0.7377, 0.4824], ["In", 0.5357, 0.053, 0.4833], ["In", 0.7022, 0.2732, 0.4762], ["In", 0.4855, 0.5232, 0.4851], ["In", 0.6873, 0.7315, 0.4847], ["Sb", 0.1298, 0.3734, 0.4277], ["Sb", 0.3787, 0.1318, 0.4334], ["Sb", 0.1159, 0.8749, 0.4248], ["Sb", 0.3578, 0.646, 0.4385], ["Sb", 0.6068, 0.4049, 0.4261], ["Sb", 0.8509, 0.1464, 0.4281], ["Sb", 0.6082, 0.8829, 0.4344], ["Sb", 0.8569, 0.6421, 0.4359], ["In", 0.9988, 0.2455, 0.3831], ["In", 0.2568, 0.0046, 0.3841], ["In", 0.9902, 0.7427, 0.3825], ["In", 0.2562, 0.507, 0.3851], ["In", 0.5006, 0.2513, 0.3833], ["In", 0.7471, 0.9962, 0.3844], ["In", 0.4942, 0.7483, 0.3856], ["In", 0.7574, 0.5068, 0.3835], ["Sb", 0.125, 0.125, 0.3367], ["Sb", 0.375, 0.375, 0.3367], ["Sb", 0.125, 0.625, 0.3367], ["Sb", 0.375, 0.875, 0.3367], ["Sb", 0.625, 0.125, 0.3367], ["Sb", 0.875, 0.375, 0.3367], ["Sb", 0.625, 0.625, 0.3367], ["Sb", 0.875, 0.875, 0.3367], ["In", 0.0, 0.0, 0.2886], ["In", 0.25, 0.25, 0.2886], ["In", 0.0, 0.5, 0.2886], ["In", 0.25, 0.75, 0.2886], ["In", 0.5, 0.0, 0.2886], ["In", 0.75, 0.25, 0.2886], ["In", 0.5, 0.5, 0.2886], ["In", 0.75, 0.75, 0.2886], ["Sb", 0.125, 0.375, 0.2405], ["Sb", 0.375, 0.125, 0.2405], ["Sb", 0.125, 0.875, 0.2405], ["Sb", 0.375, 0.625, 0.2405], ["Sb", 0.625, 0.375, 0.2405], ["Sb", 0.875, 0.125, 0.2405], ["Sb", 0.625, 0.875, 0.2405], ["Sb", 0.875, 0.625, 0.2405], ["In", 0.0, 0.25, 0.1924], ["In", 0.25, 0.0, 0.1924], ["In", 0.0, 0.75, 0.1924], ["In", 0.25, 0.5, 0.1924], ["In", 0.5, 0.25, 0.1924], ["In", 0.75, 0.0, 0.1924], ["In", 0.5, 0.75, 0.1924], ["In", 0.75, 0.5, 0.1924], ["Sb", 0.125, 0.125, 0.1443], ["Sb", 0.375, 0.375, 0.1443], ["Sb", 0.125, 0.625, 0.1443], ["Sb", 0.375, 0.875, 0.1443], ["Sb", 0.625, 0.125, 0.1443], ["Sb", 0.875, 0.375, 0.1443], ["Sb", 0.625, 0.625, 0.1443], ["Sb", 0.875, 0.875, 0.1443], ["In", 0.0042, 0.993, 0.0927], ["In", 0.2509, 0.2493, 0.0961], ["In", 0.0095, 0.4932, 0.0971], ["In", 0.2436, 0.7504, 0.0949], ["In", 0.4927, 0.0067, 0.0981], ["In", 0.7425, 0.2579, 0.0955], ["In", 0.5082, 0.4917, 0.0963], ["In", 0.7623, 0.7387, 0.0982], ["Sb", 0.1127, 0.3543, 0.0466], ["Sb", 0.3677, 0.1205, 0.0461], ["Sb", 0.1102, 0.8545, 0.0395], ["Sb", 0.3625, 0.6017, 0.0549], ["Sb", 0.6121, 0.3607, 0.0417], ["Sb", 0.8697, 0.1311, 0.049], ["Sb", 0.6223, 0.8687, 0.06], ["Sb", 0.8893, 0.6193, 0.0504], ["In", 0.9501, 0.2663, 0.992], ["In", 0.2544, 0.9768, 0.0005], ["In", 0.992, 0.7151, 0.9828], ["In", 0.2477, 0.4645, 0.9988], ["In", 0.5001, 0.2045, 0.9892], ["In", 0.7113, 0.0189, 0.0151], ["In", 0.463, 0.7687, 0.0234], ["In", 0.7597, 0.4912, 0.0066], ["O", 0.6808, 0.6907, 0.9083], ["Al", 0.9342, 0.8841, 0.6235], ["Al", 0.7828, 0.6284, 0.7758], ["O", 0.1966, 0.0391, 0.7864], ["Al", 0.3418, 0.2158, 0.7036], ["Al", 0.9505, 0.1534, 0.8004], ["Al", 0.8067, 0.4045, 0.7554], ["O", 0.7252, 0.9505, 0.7172], ["O", 0.1376, 0.8413, 0.7821], ["O", 0.4889, 0.334, 0.8057], ["O", 0.8806, 0.6566, 0.8087], ["O", 0.2459, 0.7673, 0.6312], ["O", 0.6437, 0.6651, 0.5972], ["O", 0.9638, 0.4907, 0.6776], ["O", 0.8504, 0.3335, 0.8756], ["O", 0.2288, 0.2546, 0.9381], ["Al", 0.7187, 0.6956, 0.6974], ["O", 0.6063, 0.9448, 0.9017], ["Al", 0.5747, 0.2374, 0.8259], ["O", 0.0618, 0.2833, 0.684], ["Al", 0.4789, 0.9238, 0.8821], ["Al", 0.1388, 0.0323, 0.8402], ["O", 0.5243, 0.9974, 0.7647], ["O", 0.462, 0.2606, 0.7238], ["O", 0.3414, 0.423, 0.9497], ["O", 0.2174, 0.9422, 0.8611], ["O", 0.3915, 0.0912, 0.6894], ["O", 0.7269, 0.086, 0.6445], ["O", 0.84, 0.9444, 0.6506], ["Al", 0.3466, 0.5675, 0.787], ["Al", 0.6436, 0.1822, 0.6292], ["Al", 0.5704, 0.6704, 0.7689], ["Al", 0.7431, 0.1401, 0.5421], ["O", 0.4254, 0.3728, 0.4939], ["O", 0.6875, 0.5107, 0.8722], ["Al", 0.4562, 0.3662, 0.7567], ["O", 0.7143, 0.838, 0.532], ["O", 0.2791, 0.605, 0.9686], ["O", 0.3388, 0.4349, 0.7587], ["O", 0.6025, 0.0876, 0.977], ["O", 0.1867, 0.5349, 0.6948], ["Al", 0.4091, 0.6821, 0.8651], ["O", 0.0722, 0.7329, 0.6056], ["Al", 0.8578, 0.0835, 0.6567], ["O", 0.7342, 0.7788, 0.8466], ["O", 0.4641, 0.5888, 0.7629], ["Al", 0.4922, 0.3081, 0.5321], ["Al", 0.7826, 0.2116, 0.8742], ["Al", 0.596, 0.2929, 0.7071], ["O", 0.8506, 0.3835, 0.5727], ["Al", 0.1338, 0.5576, 0.541], ["Al", 0.6627, 0.0459, 0.9329], ["Al", 0.2229, 0.9357, 0.7579], ["Al", 0.8344, 0.89, 0.5456], ["O", 0.0291, 0.179, 0.9462], ["O", 0.8125, 0.5367, 0.7383], ["O", 0.6722, 0.482, 0.5857], ["O", 0.4104, 0.5394, 0.6808], ["O", 0.0665, 0.4679, 0.5743], ["Al", 0.1469, 0.6217, 0.7302], ["O", 0.0004, 0.6204, 0.5431], ["O", 0.0377, 0.032, 0.8821], ["O", 0.8824, 0.7013, 0.6905], ["Al", 0.4704, 0.0376, 0.6541], ["O", 0.3879, 0.9563, 0.9181], ["O", 0.2645, 0.2243, 0.7476], ["Al", 0.5993, 0.7751, 0.6236], ["O", 0.7298, 0.1404, 0.9101], ["O", 0.6969, 0.2205, 0.5821], ["O", 0.866, 0.5903, 0.5933], ["O", 0.4161, 0.3005, 0.573], ["Al", 0.8039, 0.6692, 0.9355], ["O", 0.3297, 0.8625, 0.7722], ["O", 0.4916, 0.1747, 0.5236], ["O", 0.2874, 0.8764, 0.575], ["Al", 0.3581, 0.834, 0.6191], ["O", 0.8695, 0.166, 0.6983], ["O", 0.2123, 0.2813, 0.6024], ["O", 0.7514, 0.5833, 0.6645], ["O", 0.5685, 0.9745, 0.6774], ["O", 0.7844, 0.4367, 0.8034], ["Al", 0.9833, 0.7763, 0.7066], ["O", 0.2451, 0.6449, 0.7646], ["Al", 0.0326, 0.3587, 0.7817], ["O", 0.2919, 0.4964, 0.6162], ["Al", 0.9565, 0.6918, 0.5825], ["Al", 0.6495, 0.9348, 0.5607], ["Al", 0.1825, 0.417, 0.5958], ["O", 0.0907, 0.3261, 0.8809], ["Al", 0.1797, 0.2813, 0.6563], ["O", 0.6808, 0.287, 0.8511], ["Al", 0.6633, 0.6553, 0.8553], ["O", 0.9705, 0.9654, 0.9557], ["O", 0.1394, 0.4094, 0.6441], ["O", 0.1693, 0.1622, 0.8359], ["Al", 0.403, 0.8277, 0.9421], ["Al", 0.5969, 0.6607, 0.9476], ["O", 0.943, 0.8562, 0.7453], ["O", 0.7584, 0.7448, 0.7462], ["O", 0.0844, 0.0377, 0.5061], ["O", 0.2365, 0.6503, 0.5582], ["Al", 0.0726, 0.0502, 0.6126], ["Al", 0.0077, 0.888, 0.7903], ["Al", 0.8007, 0.8761, 0.7503], ["O", 0.1091, 0.4068, 0.7404], ["O", 0.4496, 0.2343, 0.9365], ["O", 0.3482, 0.101, 0.5774], ["Al", 0.3448, 0.3025, 0.9223], ["O", 0.4508, 0.7923, 0.8912], ["O", 0.155, 0.0789, 0.5728], ["O", 0.8484, 0.3867, 0.9715], ["Al", 0.0548, 0.0477, 0.9341], ["Al", 0.2524, 0.7612, 0.7926], ["O", 0.0151, 0.851, 0.6621], ["O", 0.9531, 0.8521, 0.8358], ["O", 0.8528, 0.1113, 0.844], ["Al", 0.9385, 0.4574, 0.9433], ["O", 0.3119, 0.3147, 0.8689], ["Al", 0.742, 0.5766, 0.614], ["Al", 0.8705, 0.5672, 0.692], ["Al", 0.9278, 0.985, 0.8565], ["O", 0.7679, 0.0111, 0.5569], ["O", 0.9777, 0.2749, 0.8198], ["Al", 0.7063, 0.9017, 0.8676], ["Al", 0.9206, 0.3128, 0.5346], ["Al", 0.2634, 0.0323, 0.6742], ["O", 0.8148, 0.2404, 0.5202], ["O", 0.885, 0.6826, 0.8905], ["O", 0.1838, 0.0051, 0.944], ["O", 0.6463, 0.1473, 0.7952], ["O", 0.0037, 0.4603, 0.8148], ["O", 0.3268, 0.6216, 0.8997], ["O", 0.1353, 0.5868, 0.4892], ["O", 0.5386, 0.9927, 0.5445], ["O", 0.7065, 0.6166, 0.9728], ["Al", 0.175, 0.1713, 0.7814], ["Al", 0.7578, 0.0668, 0.8055], ["O", 0.4698, 0.9416, 0.8322], ["O", 0.3668, 0.9632, 0.6355], ["O", 0.4703, 0.772, 0.6175], ["O", 0.4974, 0.1428, 0.8437], ["O", 0.88, 0.8059, 0.5845], ["Al", 0.9367, 0.4971, 0.5624], ["O", 0.667, 0.6258, 0.8018], ["O", 0.6435, 0.1487, 0.7166], ["O", 0.3424, 0.7036, 0.8223], ["O", 0.6466, 0.8971, 0.6087], ["O", 0.2382, 0.2189, 0.5241], ["O", 0.1276, 0.8198, 0.5342], ["Al", 0.077, 0.4335, 0.6887], ["Al", 0.5517, 0.0475, 0.8153], ["Al", 0.7146, 0.3576, 0.5688], ["Al", 0.7485, 0.4045, 0.8497], ["Al", 0.0519, 0.9306, 0.5366], ["Al", 0.3285, 0.5435, 0.5706], ["O", 0.7484, 0.9656, 0.9597], ["O", 0.4559, 0.5507, 0.554], ["O", 0.2181, 0.9507, 0.7088], ["O", 0.8355, 0.1462, 0.7725], ["Al", 0.0058, 0.5937, 0.8058], ["O", 0.7236, 0.3175, 0.7316], ["O", 0.6061, 0.6376, 0.7183], ["Al", 0.6056, 0.0214, 0.7247], ["O", 0.9365, 0.4358, 0.5127], ["O", 0.6164, 0.2868, 0.6567], ["Al", 0.0065, 0.6185, 0.8919], ["Al", 0.6998, 0.9365, 0.6603], ["Al", 0.3789, 0.5461, 0.9381], ["O", 0.6222, 0.3509, 0.5293], ["O", 0.172, 0.3239, 0.7991], ["Al", 0.1904, 0.2876, 0.8498], ["Al", 0.4061, 0.389, 0.8442], ["Al", 0.9757, 0.3777, 0.8579], ["O", 0.01, 0.9481, 0.5864], ["Al", 0.2543, 0.9336, 0.9088], ["O", 0.9242, 0.339, 0.7463], ["Al", 0.5052, 0.5443, 0.7144], ["Al", 0.2954, 0.482, 0.6691], ["O", 0.9054, 0.5843, 0.9554], ["Al", 0.2248, 0.6787, 0.9298], ["O", 0.0217, 0.2338, 0.5353], ["O", 0.1795, 0.9911, 0.6342], ["Al", 0.5581, 0.5075, 0.8883], ["O", 0.2387, 0.4615, 0.5466], ["O", 0.0436, 0.3814, 0.9578], ["O", 0.2659, 0.8052, 0.929], ["Al", 0.8697, 0.7504, 0.8467], ["O", 0.8307, 0.9279, 0.889], ["O", 0.6778, 0.7915, 0.6655], ["O", 0.1104, 0.7276, 0.7002], ["O", 0.3728, 0.8714, 0.9913], ["O", 0.5533, 0.4224, 0.7272], ["Al", 0.1263, 0.7756, 0.6528], ["O", 0.9709, 0.1077, 0.6329], ["Al", 0.4792, 0.1028, 0.5671], ["O", 0.9694, 0.486, 0.8935], ["O", 0.3546, 0.5027, 0.8305], ["O", 0.2329, 0.1635, 0.6701], ["O", 0.4883, 0.4012, 0.8831], ["O", 0.5295, 0.6207, 0.86], ["Al", 0.3038, 0.2318, 0.5707], ["O", 0.8174, 0.9505, 0.7911], ["O", 0.6686, 0.9917, 0.8334], ["O", 0.5156, 0.556, 0.9353], ["O", 0.0903, 0.6659, 0.9303], ["O", 0.6755, 0.1224, 0.497], ["Al", 0.2316, 0.3584, 0.7509], ["Al", 0.2648, 0.0033, 0.5926], ["Al", 0.7649, 0.1892, 0.7323], ["Al", 0.1213, 0.1526, 0.5313], ["Al", 0.8588, 0.9105, 0.9417], ["Al", 0.1931, 0.7688, 0.5779], ["O", 0.2857, 0.3441, 0.6872], ["O", 0.6144, 0.6092, 0.5129], ["O", 0.0608, 0.6479, 0.847], ["O", 0.9319, 0.9076, 0.5121], ["O", 0.5304, 0.1097, 0.6153], ["O", 0.5408, 0.7915, 0.778], ["Al", 0.586, 0.5768, 0.563], ["O", 0.5052, 0.748, 0.9635], ["O", 0.0351, 0.6211, 0.7573], ["Al", 0.9781, 0.2349, 0.7178], ["O", 0.0098, 0.0207, 0.8104], ["Al", 0.4583, 0.887, 0.7849], ["Al", 0.1057, 0.2846, 0.9305], ["O", 0.8594, 0.782, 0.9571], ["O", 0.0458, 0.1811, 0.7597]]}, "structure_after_r2scan": {"lattice_angstrom": [[13.113, 0.0, 0.0], [0.0, 13.113, 0.0], [0.0, 0.0, 34.079]], "sites_fractional": [["In", 0.9783, 0.0054, 0.4621], ["In", 0.2973, 0.3072, 0.4781], ["In", 0.0111, 0.5185, 0.4691], ["In", 0.1884, 0.7438, 0.4836], ["In", 0.5425, 0.0569, 0.4853], ["In", 0.714, 0.2729, 0.477], ["In", 0.4949, 0.5272, 0.4875], ["In", 0.6995, 0.7343, 0.4864], ["Sb", 0.1344, 0.3772, 0.43], ["Sb", 0.3831, 0.1356, 0.4355], ["Sb", 0.118, 0.8769, 0.4249], ["Sb", 0.3632, 0.6477, 0.4406], ["Sb", 0.6112, 0.4058, 0.4288], ["Sb", 0.8547, 0.1471, 0.4274], ["Sb", 0.6125, 0.8836, 0.4365], ["Sb", 0.8616, 0.6418, 0.4366], ["In", 0.0037, 0.2499, 0.3835], ["In", 0.2604, 0.0085, 0.385], ["In", 0.9927, 0.745, 0.3825], ["In", 0.2595, 0.5102, 0.3859], ["In", 0.5034, 0.254, 0.3841], ["In", 0.7475, 0.9961, 0.3847], ["In", 0.4966, 0.7511, 0.3865], ["In", 0.758, 0.5075, 0.3839], ["Sb", 0.125, 0.125, 0.3367], ["Sb", 0.375, 0.375, 0.3367], ["Sb", 0.125, 0.625, 0.3367], ["Sb", 0.375, 0.875, 0.3367], ["Sb", 0.625, 0.125, 0.3367], ["Sb", 0.875, 0.375, 0.3367], ["Sb", 0.625, 0.625, 0.3367], ["Sb", 0.875, 0.875, 0.3367], ["In", 0.0, 0.0, 0.2886], ["In", 0.25, 0.25, 0.2886], ["In", 0.0, 0.5, 0.2886], ["In", 0.25, 0.75, 0.2886], ["In", 0.5, 0.0, 0.2886], ["In", 0.75, 0.25, 0.2886], ["In", 0.5, 0.5, 0.2886], ["In", 0.75, 0.75, 0.2886], ["Sb", 0.125, 0.375, 0.2405], ["Sb", 0.375, 0.125, 0.2405], ["Sb", 0.125, 0.875, 0.2405], ["Sb", 0.375, 0.625, 0.2405], ["Sb", 0.625, 0.375, 0.2405], ["Sb", 0.875, 0.125, 0.2405], ["Sb", 0.625, 0.875, 0.2405], ["Sb", 0.875, 0.625, 0.2405], ["In", 0.0, 0.25, 0.1924], ["In", 0.25, 0.0, 0.1924], ["In", 0.0, 0.75, 0.1924], ["In", 0.25, 0.5, 0.1924], ["In", 0.5, 0.25, 0.1924], ["In", 0.75, 0.0, 0.1924], ["In", 0.5, 0.75, 0.1924], ["In", 0.75, 0.5, 0.1924], ["Sb", 0.125, 0.125, 0.1443], ["Sb", 0.375, 0.375, 0.1443], ["Sb", 0.125, 0.625, 0.1443], ["Sb", 0.375, 0.875, 0.1443], ["Sb", 0.625, 0.125, 0.1443], ["Sb", 0.875, 0.375, 0.1443], ["Sb", 0.625, 0.625, 0.1443], ["Sb", 0.875, 0.875, 0.1443], ["In", 0.0039, 0.9939, 0.0927], ["In", 0.2519, 0.248, 0.0954], ["In", 0.0116, 0.4912, 0.0971], ["In", 0.2423, 0.7514, 0.0949], ["In", 0.4921, 0.0072, 0.0981], ["In", 0.7449, 0.2562, 0.0951], ["In", 0.5097, 0.4899, 0.0965], ["In", 0.7624, 0.7392, 0.0985], ["Sb", 0.1156, 0.3555, 0.0458], ["Sb", 0.3716, 0.1225, 0.0451], ["Sb", 0.1113, 0.8563, 0.0396], ["Sb", 0.3657, 0.604, 0.0555], ["Sb", 0.617, 0.3641, 0.0411], ["Sb", 0.8726, 0.1315, 0.0479], ["Sb", 0.6241, 0.8698, 0.06], ["Sb", 0.8919, 0.6208, 0.0512], ["In", 0.9528, 0.2687, 0.9913], ["In", 0.257, 0.9779, 0.0006], ["In", 0.9953, 0.7155, 0.9837], ["In", 0.255, 0.469, 0.0002], ["In", 0.5097, 0.2116, 0.9899], ["In", 0.714, 0.0182, 0.015], ["In", 0.4653, 0.7705, 0.0234], ["In", 0.7639, 0.4964, 0.0057], ["O", 0.6878, 0.6958, 0.9089], ["Al", 0.9415, 0.8853, 0.6247], ["Al", 0.7931, 0.6336, 0.777], ["O", 0.2055, 0.0449, 0.7878], ["Al", 0.3538, 0.2186, 0.706], ["Al", 0.959, 0.158, 0.801], ["Al", 0.8171, 0.4082, 0.7569], ["O", 0.7361, 0.9568, 0.7196], ["O", 0.1479, 0.8467, 0.7822], ["O", 0.4975, 0.3393, 0.8073], ["O", 0.89, 0.6592, 0.8106], ["O", 0.2528, 0.7721, 0.6329], ["O", 0.6541, 0.6701, 0.5988], ["O", 0.9751, 0.4961, 0.6792], ["O", 0.8587, 0.3366, 0.8775], ["O", 0.2336, 0.2646, 0.941], ["Al", 0.7317, 0.7015, 0.6991], ["O", 0.6121, 0.9476, 0.9018], ["Al", 0.5829, 0.2423, 0.8273], ["O", 0.0732, 0.2869, 0.6859], ["Al", 0.4842, 0.9258, 0.8826], ["Al", 0.1463, 0.0371, 0.8407], ["O", 0.5341, 0.0018, 0.7658], ["O", 0.4727, 0.2675, 0.7252], ["O", 0.3511, 0.4279, 0.9519], ["O", 0.2223, 0.945, 0.8616], ["O", 0.4046, 0.0944, 0.6919], ["O", 0.7367, 0.0904, 0.6464], ["O", 0.851, 0.9495, 0.6521], ["Al", 0.3571, 0.5727, 0.7879], ["Al", 0.6531, 0.186, 0.6307], ["Al", 0.5813, 0.6758, 0.77], ["Al", 0.7527, 0.1433, 0.5438], ["O", 0.4342, 0.3763, 0.4961], ["O", 0.6961, 0.5148, 0.8737], ["Al", 0.4667, 0.3724, 0.7582], ["O", 0.728, 0.8427, 0.5326], ["O", 0.2841, 0.6093, 0.9691], ["O", 0.3488, 0.4398, 0.7614], ["O", 0.6079, 0.091, 0.9773], ["O", 0.1965, 0.5401, 0.6953], ["Al", 0.4155, 0.6835, 0.865], ["O", 0.0822, 0.7305, 0.6053], ["Al", 0.8686, 0.0888, 0.657], ["O", 0.7427, 0.7823, 0.8474], ["O", 0.4746, 0.5949, 0.7638], ["Al", 0.5021, 0.3112, 0.5341], ["Al", 0.7905, 0.2148, 0.8753], ["Al", 0.6066, 0.2986, 0.7084], ["O", 0.86, 0.3849, 0.5745], ["Al", 0.1438, 0.561, 0.5422], ["Al", 0.6683, 0.0488, 0.9329], ["Al", 0.2327, 0.943, 0.7585], ["Al", 0.8482, 0.8957, 0.547], ["O", 0.0345, 0.1823, 0.9464], ["O", 0.8228, 0.5404, 0.7401], ["O", 0.6823, 0.4863, 0.5875], ["O", 0.4206, 0.5413, 0.6829], ["O", 0.077, 0.4746, 0.5767], ["Al", 0.1557, 0.6237, 0.7316], ["O", 0.0075, 0.6219, 0.5426], ["O", 0.0431, 0.0353, 0.8824], ["O", 0.8887, 0.7044, 0.6935], ["Al", 0.481, 0.0401, 0.656], ["O", 0.3931, 0.9584, 0.9189], ["O", 0.2773, 0.2283, 0.7499], ["Al", 0.6108, 0.78, 0.6256], ["O", 0.738, 0.1435, 0.9114], ["O", 0.7077, 0.2241, 0.5839], ["O", 0.8764, 0.5927, 0.5945], ["O", 0.4243, 0.3082, 0.5749], ["Al", 0.809, 0.674, 0.9361], ["O", 0.3395, 0.8684, 0.772], ["O", 0.4986, 0.1774, 0.5265], ["O", 0.3016, 0.8774, 0.5771], ["Al", 0.3678, 0.8366, 0.6221], ["O", 0.8805, 0.1701, 0.6991], ["O", 0.2203, 0.2816, 0.6038], ["O", 0.7615, 0.5868, 0.6658], ["O", 0.5799, 0.9779, 0.679], ["O", 0.7937, 0.4371, 0.8051], ["Al", 0.9917, 0.7795, 0.7081], ["O", 0.2557, 0.6489, 0.7648], ["Al", 0.0436, 0.3625, 0.7826], ["O", 0.3018, 0.4984, 0.6175], ["Al", 0.9654, 0.6941, 0.5822], ["Al", 0.6612, 0.9373, 0.5617], ["Al", 0.1917, 0.4192, 0.5971], ["O", 0.098, 0.3315, 0.8817], ["Al", 0.1895, 0.2848, 0.658], ["O", 0.6881, 0.2911, 0.8534], ["Al", 0.6718, 0.6594, 0.8557], ["O", 0.9754, 0.9701, 0.9568], ["O", 0.1501, 0.412, 0.6454], ["O", 0.1777, 0.167, 0.8381], ["Al", 0.4065, 0.83, 0.9423], ["Al", 0.6021, 0.6666, 0.9476], ["O", 0.952, 0.8609, 0.7464], ["O", 0.7675, 0.7509, 0.7487], ["O", 0.0931, 0.0477, 0.5017], ["O", 0.2465, 0.6525, 0.5596], ["Al", 0.0794, 0.0535, 0.6119], ["Al", 0.0183, 0.8921, 0.791], ["Al", 0.8106, 0.8818, 0.7527], ["O", 0.1197, 0.4131, 0.7416], ["O", 0.4526, 0.2362, 0.9379], ["O", 0.3554, 0.1051, 0.5793], ["Al", 0.3499, 0.3084, 0.9238], ["O", 0.4552, 0.7947, 0.8918], ["O", 0.1585, 0.0591, 0.5673], ["O", 0.8492, 0.3884, 0.9716], ["Al", 0.0595, 0.0509, 0.934], ["Al", 0.2626, 0.7664, 0.7919], ["O", 0.023, 0.848, 0.6624], ["O", 0.964, 0.855, 0.8366], ["O", 0.8603, 0.1161, 0.8449], ["Al", 0.9391, 0.4595, 0.9428], ["O", 0.3181, 0.3232, 0.8704], ["Al", 0.7522, 0.5811, 0.6153], ["Al", 0.8794, 0.5698, 0.6934], ["Al", 0.9341, 0.9883, 0.8559], ["O", 0.7787, 0.0149, 0.5586], ["O", 0.9862, 0.2787, 0.8208], ["Al", 0.7133, 0.9054, 0.8676], ["Al", 0.9309, 0.3125, 0.5371], ["Al", 0.2753, 0.0394, 0.675], ["O", 0.8272, 0.2397, 0.5212], ["O", 0.8933, 0.688, 0.8917], ["O", 0.1886, 0.0082, 0.9445], ["O", 0.6549, 0.1528, 0.7969], ["O", 0.0134, 0.4638, 0.8159], ["O", 0.3323, 0.6261, 0.9004], ["O", 0.145, 0.591, 0.4906], ["O", 0.5477, 0.9937, 0.5464], ["O", 0.7101, 0.6236, 0.9739], ["Al", 0.1856, 0.1778, 0.7831], ["Al", 0.7657, 0.0715, 0.8065], ["O", 0.4758, 0.9476, 0.833], ["O", 0.3756, 0.9669, 0.6378], ["O", 0.481, 0.7763, 0.6223], ["O", 0.5052, 0.1483, 0.8449], ["O", 0.8883, 0.8071, 0.5857], ["Al", 0.9465, 0.4984, 0.564], ["O", 0.6771, 0.6286, 0.8028], ["O", 0.6525, 0.1542, 0.7182], ["O", 0.3501, 0.7097, 0.8226], ["O", 0.6575, 0.9013, 0.61], ["O", 0.2478, 0.2216, 0.5262], ["O", 0.141, 0.8292, 0.5358], ["Al", 0.0878, 0.4376, 0.6899], ["Al", 0.5591, 0.0531, 0.8163], ["Al", 0.7233, 0.3614, 0.5708], ["Al", 0.7565, 0.4077, 0.8514], ["Al", 0.0708, 0.9466, 0.5385], ["Al", 0.3379, 0.5451, 0.5717], ["O", 0.7531, 0.9672, 0.9598], ["O", 0.4657, 0.5543, 0.5557], ["O", 0.2277, 0.9595, 0.7096], ["O", 0.8441, 0.1493, 0.7731], ["Al", 0.0156, 0.597, 0.8074], ["O", 0.7348, 0.3222, 0.7324], ["O", 0.6179, 0.6432, 0.7197], ["Al", 0.616, 0.0265, 0.726], ["O", 0.9491, 0.4348, 0.5151], ["O", 0.6259, 0.2911, 0.658], ["Al", 0.0135, 0.6217, 0.8926], ["Al", 0.7109, 0.9422, 0.6615], ["Al", 0.3851, 0.5511, 0.9387], ["O", 0.6322, 0.3531, 0.5312], ["O", 0.1811, 0.3271, 0.7998], ["Al", 0.1978, 0.2933, 0.8506], ["Al", 0.4146, 0.3951, 0.8455], ["Al", 0.9828, 0.3813, 0.8584], ["O", 0.0151, 0.9503, 0.5883], ["Al", 0.2592, 0.9369, 0.9091], ["O", 0.9346, 0.3431, 0.7474], ["Al", 0.517, 0.5496, 0.7157], ["Al", 0.3053, 0.4868, 0.6705], ["O", 0.9054, 0.5852, 0.9567], ["Al", 0.2293, 0.682, 0.9301], ["O", 0.033, 0.2341, 0.541], ["O", 0.1906, 0.0085, 0.6343], ["Al", 0.5658, 0.512, 0.8888], ["O", 0.2479, 0.4628, 0.5478], ["O", 0.0437, 0.3839, 0.958], ["O", 0.2692, 0.8089, 0.9299], ["Al", 0.8785, 0.7554, 0.8476], ["O", 0.8379, 0.9312, 0.8891], ["O", 0.6902, 0.7973, 0.6673], ["O", 0.1175, 0.7283, 0.7015], ["O", 0.3753, 0.873, 0.9919], ["O", 0.5649, 0.428, 0.7292], ["Al", 0.1316, 0.7684, 0.6531], ["O", 0.981, 0.1152, 0.633], ["Al", 0.4876, 0.1026, 0.5691], ["O", 0.9741, 0.4905, 0.8939], ["O", 0.3686, 0.5124, 0.8325], ["O", 0.2494, 0.1719, 0.6725], ["O", 0.4966, 0.4051, 0.8846], ["O", 0.5383, 0.6257, 0.8609], ["Al", 0.3146, 0.237, 0.5722], ["O", 0.8281, 0.9543, 0.7942], ["O", 0.6757, 0.996, 0.8339], ["O", 0.5216, 0.5613, 0.9357], ["O", 0.0946, 0.6671, 0.9323], ["O", 0.6822, 0.1252, 0.4996], ["Al", 0.2435, 0.3631, 0.7493], ["Al", 0.2749, 0.0042, 0.5929], ["Al", 0.7753, 0.1935, 0.7326], ["Al", 0.1311, 0.1548, 0.5302], ["Al", 0.8651, 0.914, 0.9418], ["Al", 0.2042, 0.7722, 0.5787], ["O", 0.2919, 0.3519, 0.6916], ["O", 0.6241, 0.6135, 0.5149], ["O", 0.0717, 0.6501, 0.8486], ["O", 0.9475, 0.9166, 0.5148], ["O", 0.5393, 0.113, 0.6171], ["O", 0.5499, 0.7951, 0.7815], ["Al", 0.5962, 0.5809, 0.5648], ["O", 0.5091, 0.7522, 0.9641], ["O", 0.0452, 0.6241, 0.7593], ["Al", 0.988, 0.2389, 0.719], ["O", 0.0182, 0.0253, 0.8108], ["Al", 0.4675, 0.8919, 0.7858], ["Al", 0.1103, 0.2892, 0.931], ["O", 0.8652, 0.7859, 0.9584], ["O", 0.0557, 0.1863, 0.761]]}, "definitions": "The barrier for holes is the channel's valence edge less the insulator's, and that for electrons is the insulator's conduction edge less the channel's. By our own rule, the glass's valence edge passes over one filled level for every 20 anions, which in oxides usually puts it 0.2 to 0.7 eV under the highest, and with nitrogen can put it further. Its conduction edge passes over up to as many empty levels that are spread over fewer than ten atoms.", "notes_on_the_results": {"caveats": ["The channel has next to no gap in this calculation, and any that the real one has would lower the barrier for electrons."]}, "run_times": ["r²SCAN and HSE06 on the channel's crystal in our DFT code (8 atoms): 59 s on 16 vCPUs (AMD EPYC).", "melt, quench and vibrations of the glass with PET-MAD, 6 runs (125 atoms): 1,840 to 2,189 s each on 4 vCPUs (Intel Xeon).", "r²SCAN relaxation of the glass in our DFT code, 6 runs (125 atoms): 111 to 282 s each on 16 vCPUs (AMD EPYC, Intel Xeon).", "levels of the glass in our DFT code, once with HSE06 and twice with dielectric-dependent PBE0, 6 runs (125 atoms): 141 to 354 s each on 16 vCPUs (AMD EPYC, Intel Xeon).", "melt and quench of the insulator on the channel with PET-MAD, 10 runs (315 atoms): 765 to 2,142 s each on 16 vCPUs (AMD EPYC, Intel Xeon).", "r²SCAN relaxation of the stack in our DFT code, 10 runs (315 atoms): 321 to 1,099 s each on 16 vCPUs (AMD EPYC, Intel Xeon)."]}